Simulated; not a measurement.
{"formula": "TeI4", "space_group": "I4_1/amd", "property": "the gap in a hybrid made for molecules, with unscreened exchange at long range", "method": {"name": "a long-range corrected hybrid, starting from the crystal as relaxed in r²SCAN+rVV10", "program": "dft", "settings": {"hybrid": "CAM-B3LYP"}, "run_in": "CAM-B3LYP", "as_run": ["The DFT code calculated the crystal as relaxed in r²SCAN+rVV10, with no atom moved, in CAM-B3LYP, which has 19% exact exchange at short range and 65% at long range, with parameters fitted to molecules."], "in_general": "CAM-B3LYP (Yanai et al., 2004) and LC-ωPBE (Vydrov and Scuseria, 2006) lack a crystal's screening. Spin–orbit coupling and zero-point motion are left out. Allowing for those, in our tests CAM-B3LYP's gaps were 1 to 3 eV too wide in semiconductors and main-group oxides, and LC-ωPBE's 4 to 5, reaching 5 and 7 with partly filled d shells. CAM-B3LYP was within about 1 eV in alkali halides and alkaline-earth fluorides. The DFT code gives the levels and the moments. Our own scripts find the band edges, taking levels between the k-mesh's points from a like hybrid of shorter range.", "caveats": ["Spin–orbit coupling, which is left out, may narrow this gap. In our tests on 207 iodides, pooled over methods from PBE and r²SCAN to hybrids and G₀W₀, it took 0.2 eV off the gap in the median, and up to 0.5."]}, "notes": ["The DFT code calculated the crystal as relaxed in r²SCAN+rVV10, with no atom moved, in CAM-B3LYP, which has 19% exact exchange at short range and 65% at long range, with parameters fitted to molecules."], "structure": {"origin_choice": 2, "cell": {"a": 16.895, "c": 11.79}, "sites": [["Te", "16h", 0, 0.1106, 0.229], ["I", "16h", 0, 0.12, 0.5051], ["I", "16h", 0, 0.1261, -0.005], ["I", "32i", 0.1237, 0.0015, 0.2399]], "relaxed_in": "r²SCAN+rVV10", "starting_structure": "a calculated one from the Materials Project"}, "values": {"band_gap_by_CAM-B3LYP_in_eV": 4.61}, "notes_on_the_results": {"notes": ["Band gap (CAM-B3LYP): 4.61 eV, indirect, from Γ to a point near k = (0, 0, 0.53). At their nearest, the two edges' k-points lie 0.28 Å⁻¹ apart. The least direct gap is 4.62 eV, at a point near k = (0, 0, 0.53). Spin–orbit coupling, which is left out, may narrow this gap. In our tests on 207 iodides, pooled over methods from PBE and r²SCAN to hybrids and G₀W₀, it took 0.2 eV off the gap in the median, and up to 0.5. r²SCAN+rVV10's own gap is 1.75 eV, from the zone-boundary point k = (0.5, 0, 0.5) to a point near k = (0, 0, 0.53), and its least direct gap is 1.79 eV. Here k is in the reciprocal axes of the conventional cell."]}, "run_times": {"this_calculation": ["CAM-B3LYP single point (40 atoms, 3 k-points): 6.8 min on 32 vCPUs (AMD EPYC).", "The DFT code, double-range-separated hybrid single point with band energies (40 atoms, 3 k-points, bands at 3 k-points): 8.7 min on 32 vCPUs (AMD EPYC).", "Together these used 8.2 vCPU-hours."]}}